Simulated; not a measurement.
{"reaction": "RuCp(dmpd) + NH3 → RuCp(NH2) + Hdmpd", "what": "Exchange of dmpd in (cyclopentadienyl)(2,4-dimethylpentadienyl)ruthenium with NH3, in the gas", "ligands": {"Cp": "cyclopentadienyl", "dmpd": "2,4-dimethylpentadienyl", "NH2": "amido"}, "about": "Each species is calculated as one uncharged molecule in vacuum, in its lowest form found, whatever its form in a real solid, liquid or vapour. Molecules are chosen to fill series, and some have never been made.", "series": ["Exchange of dmpd in Ru(dmpd)Z with NH3, in the gas"], "method": {"program": "The DFT code, in Gaussian basis sets, with all electrons and scalar relativity (X2C).", "structures": "Shapes, conformers and spins were searched with the learned potential OrbMol-v2. The lowest few of each spin were then relaxed in PBE0-D3(BJ), which also gave the harmonic vibrations. That used x2c-TZVPPall on C and H, and the energies' basis on other atoms.", "energies": "Single points on those structures, each with a search for lower electronic states, in x2c-TZVPPall (quadruple zeta from K on) with added diffuse functions, and with no counterpoise correction. Open shells are unrestricted, and so is a singlet where that lowers it. Each species has the spin that is lowest in ωB97M-V, which is the main method. ωB97M(2) is a double hybrid. Its second-order term can fail badly for a partly filled d shell, above all in the first row.", "CCSD(T)": "On restricted Hartree–Fock orbitals, in x2c-TZVPPall, plus MP2's change on going to x2c-QZVPPall with added diffuse functions. Hf to Hg instead have cc-pwCVTZ-PP and cc-pwCVQZ-PP, with core potentials. The valence is correlated, with any shells just under it, and the rest is frozen. It isn't extrapolated to a complete basis.", "thermal_terms": "An ideal gas at 1 bar, of rigid rotors with PBE0-D3(BJ)'s unscaled harmonic vibrations. The entropy of modes under about 100 cm⁻¹ is damped by Grimme's formula. Only one conformer counts, so entropies and free energies of floppy molecules are rough. All the methods share these terms, and the spin–orbit shift.", "charges_and_bond_orders": "Intrinsic charges and spin populations come from the DFT code's own form of intrinsic atomic orbitals, and bond orders are Wiberg–Mayer indices in similar orbitals.", "spin_orbit_coupling": "Its shift is that of self-consistent two-component PBE0, in a triple-zeta basis with spin–orbit core potentials on heavy atoms. A light degenerate radical has its first-order lowering instead, and a free F, Cl or Br atom has its hydride's shift plus that lowering (an atom's from the DFT code's built-in PBE atom)."}, "check_against_measurements": "This reaction counts as unchecked, as the check had too few cases like it. On 30 measured exchange enthalpies (nearly all the mean, per ligand, of replacing all of a centre's halides, methyls or hydrides with HF or water), ωB97M-V is off by a mean of 5 kJ/mol (11%), and passes the marks that were set beforehand.", "check_of_the_search": "Of 139 random reactions that were searched again, with 2.5 times the effort and other random starts, 0 of 263 species and 2 of 32 saddles came out over 4 kJ/mol lower. The largest fall in a barrier was 41 kJ/mol (13%). The reaction enthalpies moved by a mean of 0.1 kJ/mol (0.04%). That leaves out 1 whose repeat hadn't ended.", "products_less_reactants": {"enthalpy_at_298_K_kJ_per_mol": {"ωB97M-V": 211.4, "PBE0-D3(BJ)": 215.3, "r²SCAN-D4": 213.8, "ωB97M(2)": 243.4, "CCSD(T)": 229.7}, "agreement": "The 5 values agree on its sign. They span 32 kJ/mol, or 15% of ωB97M-V's.", "its_parts_kJ_per_mol": {"ωB97M-V electronic energy": 215.6, "spin–orbit shift": -0.4, "PBE0-D3(BJ) zero-point energy": -3.9, "heating to 298 K": 0.1}, "PBE0-D3(BJ)_entropy_at_298_K_J_per_mol_K": 78, "ωB97M-V_Gibbs_energy_at_1_bar_kJ_per_mol": {"298 K": 188, "500 K": 173, "700 K": 158}, "D3(BJ)_dispersion's_part_of_PBE0's_value_kJ_per_mol": 20.5}, "barrier": {"path": "One step, in the reactant's spin, in which one molecule of the co-reactant binds to the centre, and passes a hydrogen to the leaving ligand's donor atom. No other mechanism was searched, and one may be faster. Any complex of the two reactants isn't calculated here. Where a Lewis acid meets a base such as NH3 or H2O, the barrier from their complex can be higher by 100 kJ/mol or more.", "search": "It's the lowest found in 24 tries with the learned potential OrbMol-v2, refined in PBE0-D3(BJ). Only the potential's own saddle, which lies close by, was followed downhill to both sides.", "check_against_measurements": "This kind of step is unchecked, as the check had no such case. A check on 9 measured activation energies (of β-hydride elimination from alkyls of B, Al and Ga, and of the decay of SiH4, Si2H6 and GeH4) missed its marks, as only 5 gave a saddle in PBE0. With ωB97M-V added for such saddles, 9 of the same cases give one, and ωB97M-V is off by a mean of 10 kJ/mol (6.3%), and most on Si2H6, whose saddle lies under its products. Its changes between like molecules are 83% off, and too few are clear for a verdict.", "notes": ["In enthalpy the saddle lies below the separate products, so parting those takes more than this barrier."], "from_the_separate_reactants_to_the_saddle_without_tunnelling": {"enthalpy_at_298_K_kJ_per_mol": {"ωB97M-V": 108.4, "PBE0-D3(BJ)": 86.1, "r²SCAN-D4": 68.4, "ωB97M(2)": 106.1, "CCSD(T)": 104.4}, "agreement": "The 5 values agree on its sign. They span 40 kJ/mol, or 37% of ωB97M-V's.", "its_parts_kJ_per_mol": {"ωB97M-V electronic energy": 117.2, "spin–orbit shift": -0.1, "PBE0-D3(BJ) zero-point energy": -3.7, "heating to 298 K": -4.9}, "PBE0-D3(BJ)_entropy_at_298_K_J_per_mol_K": -155, "ωB97M-V_Gibbs_energy_at_1_bar_kJ_per_mol": {"298 K": 154, "500 K": 186, "700 K": 218}, "D3(BJ)_dispersion's_part_of_PBE0's_value_kJ_per_mol": -14.2}, "saddle_in_PBE0-D3(BJ)": {"imaginary_wavenumber_cm⁻¹": 952, "breaking": [{"bond": "N–H", "length_Å": 1.44, "order": 0.35}, {"bond": "Ru–C", "length_Å": 3.46, "order": 0.06}], "forming": [{"bond": "C–H", "length_Å": 1.274, "order": 0.54}, {"bond": "Ru–N", "length_Å": 2.067, "order": 0.58}], "moving_hydrogen's_intrinsic_charge_e": 0.23, "centre's_intrinsic_charge_e": 0.71, "atoms_Å": "Ru 0.000 0.000 0.000; C -1.795 1.141 -0.215; C -1.755 0.126 -1.220; C -0.636 0.423 -2.064; C 0.003 1.584 -1.588; C -0.706 2.028 -0.433; H -2.535 1.224 0.566; H -2.473 -0.665 -1.363; H -0.314 -0.165 -2.910; H 0.884 2.041 -2.011; H -0.468 2.900 0.156; C 2.743 -1.724 1.214; C 2.676 -0.307 1.094; C 3.789 0.346 0.329; C 1.637 0.524 1.516; C 0.344 0.243 2.079; C -0.324 1.330 2.868; C -0.312 -0.999 1.878; H 2.277 -2.161 2.093; H 3.721 -2.149 1.004; H 4.725 0.277 0.891; H 3.953 -0.172 -0.620; H 3.585 1.395 0.114; H 1.857 1.586 1.462; H -0.030 2.324 2.527; H -1.410 1.248 2.814; H -0.040 1.246 3.921; H -1.318 -1.078 2.278; H 0.231 -1.933 1.862; N 0.753 -1.848 -0.538; H 1.928 -2.011 0.279; H 0.130 -2.613 -0.305; H 0.952 -1.937 -1.529"}}, "rates": {"method": "Transition-state theory for this one path, with no tunnelling or recrossing, for a free precursor molecule in 100 Pa of the co-reactant. It's capped where the step or its reverse would outrun the collisions of hard spheres 5 Å across. Where the two bind by over about 90 kJ/mol, most of the precursor can be held as their complex, and reacts more slowly than this. It's the forward rate alone, in the high-pressure limit, so a small molecule at a reactor's pressure can be far slower, and a surface far faster. The rates aren't checked against measurements, and an error of 10 kJ/mol changes one 8-fold at 300 °C. The methods share their entropies, whose error can be tenfold too, and isn't in the spread.", "200 °C": {"log10_of_the_rate_per_s": {"ωB97M-V": -12.6, "PBE0-D3(BJ)": -13.0, "r²SCAN-D4": -12.9, "ωB97M(2)": -16.1, "CCSD(T)": -14.6}, "spread_across_methods_in_powers_of_ten": 3.5, "in_ωB97M-V": {"set_by": "the products' parting", "ΔH_kJ_per_mol": 211, "log10_of_the_prefactor_of_exp(−ΔH/RT)_per_s": 10.7}}, "300 °C": {"log10_of_the_rate_per_s": {"ωB97M-V": -8.6, "PBE0-D3(BJ)": -9.0, "r²SCAN-D4": -8.8, "ωB97M(2)": -11.5, "CCSD(T)": -10.3}, "spread_across_methods_in_powers_of_ten": 2.9, "in_ωB97M-V": {"set_by": "the products' parting", "ΔH_kJ_per_mol": 211, "log10_of_the_prefactor_of_exp(−ΔH/RT)_per_s": 10.7}}, "400 °C": {"log10_of_the_rate_per_s": {"ωB97M-V": -6.4, "PBE0-D3(BJ)": -6.1, "r²SCAN-D4": -6.0, "ωB97M(2)": -8.3, "CCSD(T)": -7.2}, "spread_across_methods_in_powers_of_ten": 2.3, "in_ωB97M-V": {"set_by": "the saddle", "ΔH_kJ_per_mol": 110, "log10_of_the_prefactor_of_exp(−ΔH/RT)_per_s": 2.1}}}, "species": [{"species": "RuCp(dmpd)", "name": "(cyclopentadienyl)(2,4-dimethylpentadienyl)ruthenium", "formula": "C12H16Ru", "spin": "singlet", "spins_tried": ["singlet", "triplet", "quintet"], "starts_relaxed": {"by the learned potential": 46, "by DFT, until clearly higher": 7}, "in_PBE0-D3(BJ)": {"bonds_to_the_centre": [{"ligand": "Cp", "count": 1, "binds": "by 5 of its 5 possible donor atoms", "distances_Å": {"Ru–C": [2.167, 2.185, 2.187, 2.237, 2.238]}, "sum_of_those_bonds'_orders": 1.51, "ligand's_intrinsic_charge_e": -0.3}, {"ligand": "dmpd", "count": 1, "binds": "by 5 of its 5 possible donor atoms", "distances_Å": {"Ru–C": [2.146, 2.147, 2.151, 2.152, 2.172]}, "sum_of_those_bonds'_orders": 2.1, "ligand's_intrinsic_charge_e": -0.36}], "angles_degrees": {"Cp–Ru–dmpd": [174]}, "centre's_charge_e": {"intrinsic": 0.66, "Bader": 0.68}, "dipole_moment_D": 1.22, "highest_filled_level_eV": -5.73, "orbital_gap_eV": 5.5, "zero_point_energy_kJ_per_mol": 646.4, "entropy_at_298_K_J_per_mol_K": 456, "strongest_harmonic_infrared_bands_[cm⁻¹,km/mol]": [[389, 29], [819, 44], [1054, 25], [3039, 68], [3132, 85]], "atoms_Å": "Ru 0.000 0.000 0.000; C -1.984 0.391 -0.827; C -1.289 -0.542 -1.655; C -0.147 0.135 -2.178; C -0.146 1.465 -1.686; C -1.282 1.623 -0.850; H -2.894 0.193 -0.283; H -1.594 -1.551 -1.878; H 0.590 -0.295 -2.839; H 0.593 2.220 -1.903; H -1.561 2.521 -0.321; C 1.656 -1.367 0.150; C 2.039 -0.095 0.663; C 3.173 0.669 0.043; C 1.272 0.551 1.672; C -0.007 0.139 2.142; C -0.820 1.126 2.928; C -0.563 -1.113 1.753; H 1.445 -2.201 0.802; H 2.164 -1.661 -0.764; H 4.118 0.397 0.524; H 3.265 0.421 -1.015; H 3.042 1.748 0.136; H 1.574 1.561 1.931; H -0.531 2.157 2.717; H -1.881 1.011 2.701; H -0.695 0.949 4.000; H -1.622 -1.228 1.968; H -0.010 -2.035 1.854"}}, {"species": "NH3", "name": "ammonia", "formula": "H3N", "smiles": "N", "spin": "singlet"}, {"species": "RuCp(NH2)", "name": "amido(cyclopentadienyl)ruthenium", "formula": "C5H7NRu", "spin": "singlet", "spins_tried": ["singlet", "triplet", "quintet"], "starts_relaxed": {"by the learned potential": 46, "by DFT, until clearly higher": 3}, "in_PBE0-D3(BJ)": {"bonds_to_the_centre": [{"ligand": "Cp", "count": 1, "binds": "by 5 of its 5 possible donor atoms", "distances_Å": {"Ru–C": [2.072, 2.074, 2.141, 2.146, 2.194]}, "sum_of_those_bonds'_orders": 2.31, "ligand's_intrinsic_charge_e": -0.22}, {"ligand": "NH2", "count": 1, "distances_Å": {"Ru–N": 1.901}, "bond_order": 0.91, "relaxed_force_constant_N_per_m": 324, "ligand's_intrinsic_charge_e": -0.36}], "angles_degrees": {"Cp–Ru–N": [149]}, "centre's_charge_e": {"intrinsic": 0.58, "Bader": 0.71}, "dipole_moment_D": 0.35, "highest_filled_level_eV": -5.62, "orbital_gap_eV": 4.31, "zero_point_energy_kJ_per_mol": 288.1, "entropy_at_298_K_J_per_mol_K": 349, "strongest_harmonic_infrared_bands_[cm⁻¹,km/mol]": [[360, 76], [458, 43], [602, 66], [701, 32], [846, 41]], "atoms_Å": "Ru 0.000 0.000 0.000; C 1.860 -0.610 0.878; C 2.139 -0.192 -0.446; C 1.360 -0.967 -1.341; C 0.595 -1.902 -0.568; C 0.906 -1.678 0.815; H 2.287 -0.194 1.777; H 2.783 0.628 -0.723; H 1.344 -0.869 -2.415; H -0.073 -2.653 -0.960; H 0.514 -2.229 1.656; N -1.856 0.231 0.344; H -2.605 -0.402 0.585; H -2.231 1.174 0.294"}}, {"species": "Hdmpd", "name": "2,4-dimethyl-1,3-pentadiene", "formula": "C7H12", "smiles": "C=C(C)C=C(C)C", "spin": "singlet"}], "run_times": ["search over shapes, conformers and spins, with the learned potential OrbMol-v2, 4 runs (4 to 29 atoms): 11 to 229 s each on 4 vCPUs (AMD EPYC, Intel Xeon).", "PBE0-D3(BJ) relaxations and vibrations, in the DFT code (29 atoms): 720 s on 16 vCPUs (AMD EPYC).", "single points in four functionals, with PBE0's charges and bond orders, in the DFT code, 2 runs (29 to 33 atoms): 207 to 377 s each on 16 vCPUs (AMD EPYC).", "PBE0-D3(BJ) relaxations and vibrations, in the DFT code (4 atoms): 7 s on 4 vCPUs (AMD EPYC).", "single points in four functionals, with PBE0's charges and bond orders, in the DFT code (4 atoms): 15 s on 4 vCPUs (AMD EPYC).", "PBE0-D3(BJ) relaxations and vibrations, in the DFT code, 2 runs (14 to 19 atoms): 32 to 274 s each on 8 vCPUs (AMD EPYC).", "single points in four functionals, with PBE0's charges and bond orders, in the DFT code, 2 runs (14 to 19 atoms): 45 to 377 s each on 8 vCPUs (AMD EPYC).", "PBE0 single points without and with spin–orbit coupling, in the DFT code (29 atoms): 46 s on 8 vCPUs (AMD EPYC).", "CCSD(T) in a triple-zeta basis, and MP2 in a quadruple-zeta one, in the DFT code, 2 runs (29 to 33 atoms): 90 to 127 s each on one H200.", "PBE0 single points without and with spin–orbit coupling, in the DFT code, 3 runs (4 to 19 atoms): 3 to 23 s each on 4 vCPUs (AMD EPYC).", "CCSD(T) in a triple-zeta basis, and MP2 in a quadruple-zeta one, in the DFT code (4 atoms): 3 s on 4 vCPUs (AMD EPYC).", "CCSD(T) in a triple-zeta basis, and MP2 in a quadruple-zeta one, in the DFT code, 2 runs (14 to 19 atoms): 115 to 212 s each on 16 vCPUs (AMD EPYC).", "search for the saddle point, with the learned potential OrbMol-v2 (33 atoms): 768 s on 4 vCPUs (AMD EPYC).", "PBE0-D3(BJ) saddle search and vibrations, in the DFT code (33 atoms): 282 s on 16 vCPUs (AMD EPYC).", "PBE0 single points without and with spin–orbit coupling, in the DFT code (33 atoms): 42 s on 16 vCPUs (AMD EPYC)."]}